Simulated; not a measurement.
{"formula": "PrTbO2Br2", "space_group": "P4mm", "property": "refractive index and optical absorption", "method": {"name": "r²SCAN+rVV10 by independent particles, moved to HSE06's gap, without excitons, local fields, phonons or spin–orbit coupling", "program": "our DFT code", "known_error": "We have no test with 4f electrons held in the core, and in our tests on 54 other crystals with direct gaps over 1.2 eV, it missed the refractive index measured below the gap by 3% on average."}, "notes": ["Local fields would lower the index and the absorption most for light polarised perpendicular to its layers. In our tests on four layered semiconductors, that index less the one within the layers was 0.2 to 0.6 too high, so a large birefringence may be half the real one, and a small one many times too small or of the wrong sign. The 4f electrons of Pr and Tb are held in the core, so every transition from or to them is missing, and the real crystal can absorb light below these onsets.", "The remaining notes are on the crystal's structure and ground state.", "Pr and Tb are calculated as trivalent, with their 4f electrons held in the core, so those moments and levels are left out. Their PAW files are pslibrary's, regenerated with an added f projector that was set by agreement with VASP.", "The gap in r²SCAN+rVV10 is usually too narrow, unless a real 4f level lies inside it."], "structure": {"cell": {"a": 3.96, "c": 7.845}, "sites": [["Pr", "1a", 0, 0, 0], ["Tb", "1b", 0.5, 0.5, 0.2988], ["O", "2c", 0.5, 0, 0.1614], ["Br", "1a", 0, 0, 0.503], ["Br", "1b", 0.5, 0.5, 0.8035]], "relaxed_in": "r²SCAN+rVV10", "starting_structure": "a calculated one from the Open Quantum Materials Database"}, "values": {"refractive_index_at_long_wavelengths": 2.04, "electronic_permittivity": 4.16, "refractive_index_at_589_nm": 2.08, "refractive_index_at_589_nm_by_polarisation": {"across c": 2.11, "along c": 2.03}, "birefringence_at_long_wavelengths": 0.072, "birefringence_at_589_nm": 0.075, "abbe_number": 35, "onset_of_direct_absorption_at_1_per_μm_eV": 5.73, "onset_above_band_gap_eV": 0.28, "onset_of_direct_absorption_at_10_per_μm_eV": 6.25, "direct_absorption_at_589_nm_per_μm": 0, "efficiency_of_an_ideal_solar_cell_0.5_μm_thick_by_direct_absorption_percent": 0.0}, "ground_state": {"method": "r²SCAN+rVV10", "program": "our DFT code", "energy_above_hull_meV_per_atom": 17, "magnetic_order_without_4f_moments": "none"}, "notes_on_the_results": {"notes": ["Every transition is moved up by 0.71 eV, which makes the least direct gap 5.45 eV, as in HSE06. That is also its band gap.", "The transition across r²SCAN+rVV10's least direct gap, at Γ, is allowed: its Kane energy 2|p|²/m is 1.30 eV, as a mean over polarisations (1.6 across c and 0.80 along c). That is summed over the 3 transitions within about 0.03 eV of the lowest.", "The polarisations' onsets lie close together: their spread, from where one reaches 1 per μm to where all do, is 0.01 eV.", "Up to 12 eV, the mean ε₂, smoothed by 0.1 eV, has peaks of 6.0 at 7.0 eV, 6.8 at 7.5 eV and 8.7 at 9.0 eV.", "The onsets share the error of HSE06's gap. In our tests on crystals other than halides to which it gave 4 to 6 eV, HSE06 missed 14 measured band gaps by 0.4 eV on average, nearly always too narrow, and 28 edges of absorption by as much, either way.", "The remaining notes are on the crystal's structure and ground state.", "Pr's filled 4f level can really lie above the anions' bands, and narrow the gap greatly. Tb's filled 4f level can really lie above the anions' bands, and narrow the gap greatly."]}, "run_times": {"this_property": ["Our DFT code, HSE06 single point with band energies (6 atoms, 75 k-points, bands at 5 k-points): 57 s on 16 vCPUs (Intel Xeon).", "Our DFT code, r²SCAN+rVV10 single point with independent-particle optics (6 atoms, 128 k-points, 59 bands, k·p interpolation between the k-points): 31 s on 4 vCPUs (Intel Xeon).", "Our DFT code, r²SCAN+rVV10 single point with independent-particle optics (6 atoms, 128 k-points, 1 k-point for the optics, 25 empty bands): 15 s on 4 vCPUs (Intel Xeon).", "Together these used 18 vCPU-minutes."]}}